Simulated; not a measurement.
{"formula": "Eu3As2S8", "space_group": "R-3c", "property": "a calculation that gave no result", "of": {"calculation": "magnetocrystalline anisotropy", "settings": {"functional": "r2SCAN", "self-consistent": true}}, "method": {"name": "magnetocrystalline anisotropy, for the crystal as relaxed in r²SCAN+rVV10", "program": "dft"}, "notes": ["The remaining notes are on the crystal's structure and ground state.", "r²SCAN can make the volume of a compound of divalent Eu 5% too small.", "r²SCAN puts europium's filled 4f states too high, so the real gap may be much wider than r²SCAN's.", "r²SCAN+rVV10 can choose the wrong magnetic order, or give one to a crystal that really has none."], "caution": "The crystal's structure or ground state is in some doubt; see the notes after the results.", "structure": {"cell": {"a": 9.078, "c": 27.301}, "sites": [["Eu", "18e", 0.3216, 0, 0.25], ["As", "12c", 0, 0, 0.1599], ["S", "12c", 0, 0, 0.0788], ["S", "36f", 0.0369, 0.2435, 0.6858]], "relaxed_in": "r²SCAN+rVV10", "starting_structure": "a measured one from the Crystallography Open Database"}, "ground_state": {"method": "r²SCAN+rVV10", "program": "dft", "energy_above_hull_meV_per_atom": 39, "magnetic_order": "antiferromagnetic", "kind_of_order_is_decided_in_this_method": false}, "notes_on_the_results": {"notes": ["The anisotropy is not settled, since the spins' response to spin–orbit coupling comes out unstable. An unstable response may be the method's fault, or the calculated collinear order may be no minimum.", "The remaining notes are on the crystal's structure and ground state.", "Its volume ends 5% smaller than in the measured structure from which it began, which is beyond the usual error.", "The magnetic order is undecided, since the lowest states are too close to rank with confidence.", "The gap depends on the order: in r²SCAN+rVV10 and on the same k-points, another state, with a net moment of 7.0 μB per formula unit, has a gap that is 0.07 eV narrower."]}, "run_times": {"this_calculation": ["r²SCAN single point with force-theorem magnetic anisotropy, stopped by an error, 3 runs (26 atoms, 25 k-points, spin-polarised): 1.9 to 3.5 min each on 16 vCPUs (AMD EPYC), summing to 7.5 min."]}}